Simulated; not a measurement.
{"formula": "LiGdF4", "space_group": "I4_1/a", "property": "the electronic and static permittivities, Born charges and optical vibrations at Γ", "method": {"name": "the dielectric response, starting from the crystal as relaxed in PBE0", "program": "our DFT code", "run_in": "PBE0", "as_run": ["Our DFT code calculated the response to a field and the vibrations at Γ by perturbation theory in PBE0, for the relaxed crystal, in its magnetic order. The force constants come from a coarser k-mesh than usual, on which soft polar vibrations come out too soft."], "by_quantity": ["birefringence: PBE0, of the electrons alone, at long wavelengths; in size", "refractive index: PBE0, of the electrons alone, at long wavelengths"], "in_general": "Perturbation theory gives the electronic permittivity and, except in most magnets, the Born charges. Where it can't take the ground state's functional, another stands in. Harmonic vibrations give the ions' part. Against measurements, r²SCAN's electronic permittivity was typically 5% off (HSE06's 2%), at worst 31% high or 66% low, and the top frequency 3%. Across 120 crystals, r²SCAN's static permittivity was typically 4% off below 20, and 21% above. Our DFT code gives the electrons' response and force constants. A repeat uses VASP. Our own scripts take slopes where runs give only forces or Berry phases, impose symmetry and sum rules, find the modes, and apply Gonze and Lee's formulas."}, "notes": ["Our DFT code calculated the response to a field and the vibrations at Γ by perturbation theory in PBE0, for the relaxed crystal, in its magnetic order. The force constants come from a coarser k-mesh than usual, on which soft polar vibrations come out too soft."], "values": {"electronic_permittivity": 2.22, "static_permittivity": 8.0, "refractive_index": 1.489, "birefringence": 0.033, "lowest_optical_vibration_at_Γ_in_cm⁻¹": 122, "highest_vibration_at_Γ_without_the_longitudinal_shift_in_cm⁻¹": 437, "highest_vibration_at_Γ_with_the_longitudinal_shift_in_cm⁻¹": 554}, "structure": {"origin_choice": 2, "cell": {"a": 5.229, "c": 10.995}, "sites": [["Li", "4a", 0, 0.25, 0.125], ["Gd", "4b", 0, 0.25, 0.625], ["F", "16f", 0.1606, 0.0299, 0.7948]], "relaxed_in": "PBE0", "starting_structure": "a calculated one, made by putting other elements into a structure from the Materials Project or the Crystallography Open Database and relaxing it with the learned potential PET-OMat"}, "notes_on_the_results": {"notes": ["Electronic permittivity ε∞, with the ions held: 2.19 in the plane of a and b and 2.29 along c, with a mean of 2.22. Well below the gap and above the vibrations, the mean gives a refractive index of 1.489, and the birefringence is 0.033, with the higher index for a field along c.", "Born charges in e, as means over directions: Li +1.11, Gd +3.64, F −1.19 (principal values −1.63, −1.19 and −0.74).", "Static permittivity, with the ions free and the cell held: 7.95 in the plane of a and b and 8.14 along c, with a mean of 8.01. Of the 5.80 that the ions add to the mean, 1.82 comes from the vibration at 135 cm⁻¹ (kinetic energy 90% F), 1.11 from that at 197 cm⁻¹ (82% F and 17% Gd) and 1.00 from that at 266 cm⁻¹ (78% F and 18% Gd). The polar vibrations' mean frequency, weighted by what each adds and taken over inverse squares, is 191 cm⁻¹.", "Optical vibrations at Γ, without the longitudinal shift, run from 122 to 437 cm⁻¹, and number 33. The lowest one's kinetic energy is 73% Gd and 26% F, and the highest one's 100% F. With the field that a long polar wave brings, the highest frequency in any direction is 554 cm⁻¹, and that vibration's kinetic energy is 59% Li and 36% F."]}, "run_times": {"this_calculation": ["Our DFT code, PBE0 DFPT Γ-point phonons with their ground state (12 atoms, 32 k-points, spin-polarised): 17 min on 16 vCPUs (AMD EPYC).", "Our DFT code, PBE0 single point (12 atoms, 16 k-points, spin-polarised): 11 s on 16 vCPUs (AMD EPYC).", "Our DFT code, PBE0 DFPT permittivity and Born charges with their ground state (12 atoms, 16 k-points, spin-polarised): 4.3 min on 16 vCPUs (AMD EPYC).", "Together these used 5.7 vCPU-hours."]}}